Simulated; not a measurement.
{"formula": "Ca2Ni3RhAs4", "space_group": "P-4m2", "property": "relaxed structure and formation energy", "method": {"name": "r²SCAN", "program": "dft", "known_error": "On magnetic metals in our tests, it missed measured formation enthalpies by 0.08 eV per atom and volumes by 2% on average. Its competing phases and elements may have used any of our builds. Put on one zero, their energies agreed within 0.13 meV per atom in nine of ten, but about one magnetic run in fifty ended in another state."}, "notes": ["A learned potential took the relaxation's first steps, and DFT finished it. No distortion of lower symmetry was looked for, except any that an order of spins or orbitals brings, so the crystal may be unstable against one.", "The hull is built from a list of measured and predicted phases of these elements, in the same method. Most of those were relaxed by a learned potential and then loosely by DFT, which in a few left the potential's cell as it was.", "In our tests the cohesive energies of 22 transition metals missed by 0.4 eV per atom on average, and a compound carries its elements' errors in proportion.", "The states at the Fermi level are averaged over about 0.1 eV.", "A label such as Ni1 counts that element's sites, in the structure's order.", "Our list of phases has no other structure of this formula, so none was compared.", "r²SCAN can give a metal moments that are too large, or that the real one lacks, and can choose the wrong order."], "caution": "Some of these results are doubtful; see the notes after them.", "structure": {"cell": {"a": 4.134, "c": 9.694}, "sites": [["Ca", "2g", 0, 0.5, 0.2545], ["Ni", "1a", 0, 0, 0], ["Ni", "2g", 0, 0.5, 0.619], ["Rh", "1b", 0.5, 0.5, 0], ["As", "1c", 0.5, 0.5, 0.5], ["As", "1d", 0, 0, 0.5], ["As", "2g", 0, 0.5, 0.8594]], "relaxed_in": "r²SCAN", "before_relaxation": {"source": "a calculated one from the Alexandria database", "space_group": "P-4m2", "cell": {"a": 4.195, "c": 9.684}, "sites": [["Ca", "2g", 0, 0.5, 0.253], ["Ni", "1a", 0, 0, 0], ["Ni", "2g", 0, 0.5, 0.6211], ["Rh", "1b", 0.5, 0.5, 0], ["As", "1c", 0.5, 0.5, 0.5], ["As", "1d", 0, 0, 0.5], ["As", "2g", 0, 0.5, 0.8628]]}}, "values": {"formation_energy_eV_per_atom": -0.747, "energy_above_hull_meV_per_atom": 25, "cohesive_energy_eV_per_atom": 4.25, "band_gap_eV": 0.0, "states_at_fermi_level_per_eV_per_atom": 0.55, "unenhanced_sommerfeld_coefficient_mJ_per_K2_per_mol_of_atoms": 1.29, "density_g_per_cm3": 6.6, "volume_Å3_per_atom": 16.57, "magnetic_order": "antiferromagnetic", "kind_of_order_is_decided_in_this_method": false, "net_moment_μB_per_formula_unit": 0.0, "dimensions_of_bonding": 3, "is_polar": false, "nearest_neighbours_Å": {"Ni–As": 2.33, "Rh–As": 2.48, "Ca–As": 3.12}, "neighbours": {"Ca": "8 As (4 at 3.12 and 4 at 3.15 Å) [1 more As at 3.83 Å]", "Ni1": "4 As at 2.48 Å and 4 Rh at 2.92 Å [NiAs₄ tetrahedron]", "Ni2": "5 As (1 at 2.33 and 4 at 2.37 Å) [distorted NiAs₅ square pyramid]", "Rh": "4 As at 2.48 Å and 4 Ni at 2.92 Å [RhAs₄ tetrahedron]", "As1 and As2": "4 Ni at 2.37 Å and 4 Ca at 3.15 Å", "As3": "3 Ni (1 at 2.33 and 2 at 2.48 Å), 2 Rh at 2.48 Å and 4 Ca at 3.12 Å"}, "shortest_distances_of_other_pairs_Å": {"Ca–Ni": 3.17, "Ca–Rh": 3.22, "Ni–Ni": 3.72}, "lowest_mixture_of_other_formulas": [{"formula": "CaNi2As2", "space_group": "I4/mmm", "share_of_atoms": 0.5, "formation_energy_eV_per_atom": -0.726, "structure_is_from": "the Materials Project"}, {"formula": "CaNiRhAs2", "space_group": "P4/nmm", "share_of_atoms": 0.5, "formation_energy_eV_per_atom": -0.819, "structure_is_by_analogy": true}], "energy_above_that_mixture_meV_per_atom": 25}, "notes_on_the_results": {"notes": ["Through its 8 As, Ca shares faces with 4 Ca and 5 Ni, edges with 4 Ca, 2 Ni and 2 Rh, and corners with 4 Ca, 8 Ni and 4 Rh. Through its 4 As, Ni1 shares edges with 4 Ca and 4 Rh, and corners with 8 Ca and 8 Ni (Ni–As–Ni 113 to 123°). Through its 5 As, Ni2 shares faces with 5 Ca, edges with 4 Ni, and corners with 4 Ca, 6 Ni (Ni–As–Ni 122 to 123°) and 2 Rh. Through its 4 As, Rh shares edges with 4 Ca and 4 Ni, and corners with 8 Ca, 4 Ni and 4 Rh (Rh–As–Rh 113°).", "The formation energy is relative to fcc Ca, ferromagnetic fcc Ni, fcc Rh and black As (not its usual form).", "The magnetic order is undecided, since the lowest states are too close to rank with confidence."]}, "run_times": {"relaxation_and_ground_state": ["The learned potential PET-OMat, first guess at the structure, which DFT may not use (10 atoms): 7 s on 4 vCPUs (AMD EPYC).", "r²SCAN single point, 10 runs: from 12 s (10 atoms, 196 k-points, light settings) to 50 s (20 atoms, 98 k-points, spin-polarised, light settings) on 4 vCPUs (AMD EPYC), summing to 4.0 min.", "r²SCAN single point, 6 runs (spin-polarised): from 27 s (10 atoms, 576 k-points) to 74 s (40 atoms, 72 k-points, light settings) on 16 vCPUs (AMD EPYC), summing to 4.9 min.", "r²SCAN relaxation (10 atoms, 256 k-points, spin-polarised, 5 steps): 24 s on 16 vCPUs (AMD EPYC).", "r²SCAN single point, 2 runs (20 atoms, spin-polarised, light settings): 96 s (108 k-points) and 2.5 min (128 k-points) on 16 vCPUs (AMD EPYC).", "r²SCAN single point with band energies (20 atoms, 288 k-points, bands at 96 k-points, spin-polarised): 80 s on 16 vCPUs (AMD EPYC).", "Together these used 3.1 vCPU-hours."]}}